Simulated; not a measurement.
{"material": "YSi on GaAs(110)", "family": "semiconductors under one contact", "design": {"semiconductor": "GaAs", "face": "(110)", "contact": "YSi"}, "name": "YSi on GaAs(110)", "semiconductor": "GaAs", "semiconductor_face": "(110)", "contact": "YSi", "contact_structure": "CrB type", "contact_space_group": "Cmcm", "spin": "none, so any magnetic order is left out", "terminating_element": null, "segregated_element": null, "method": "Periodic cells of alternating semiconductor and contact, each with two interfaces and its own orientation of the contact, which takes the strain. The learned potential PET-MAD chose each cell's endings and arrangement. Our DFT code then relaxed all but the semiconductor's middle in r²SCAN (PAW, 480 eV). A barrier joins r²SCAN's Fermi level to the bulk's HSE06 band edges through the electrostatic potential in that middle, with spin–orbit coupling in the valence edge. It and the interface energy are means of the cell's two interfaces. The interface energy is against the bulk semiconductor and the strained contact, whose strain energy is the learned potential's, at the chemical potentials given, which are in the middle of any range that is left free, and against the pure element for any added atoms. That with no reservoir has each cell at the potentials that favour it least, of those that the two crystals allow. A relaxation has settled once its forces are under 0.12 eV/Å and the next step promises under 0.03 eV, or once they are under 0.35 eV/Å and two steps have gained under 0.03 eV.", "check_against_measurements": {"summary": "The calculated electron barriers were compared with 84 published values, for cleanly laid metals and a few silicides on 16 semiconductors, and their difference between two semiconductors under one contact was 0.42 eV off (root mean square), or 0.38 eV without two partly finished cases. Diamond, SiC, GaN and ZnO were then set aside, as their barriers had been 0.6 to 1.2 eV off in separate checks of changing the contact, and on the other eleven it was 0.30 eV off, against 0.58 eV for predicting none, with barriers that were 0.16 eV too low on average, and nearly 0.4 eV on ZnS, ZnTe and CdTe. The difference between two contacts on one III–V crystal was worse than predicting none, and so was that between two nitrides or other such compounds on Si or Ge. On Ge, counting a later comparison, six of the seven contacts that were calculated under 0.35 eV measure 0.49 to 0.60. The ordered alloys, InAs, GaSb, AlSb, AlP, BP, BAs, BeTe, CdSe, the polar faces of CdS, compound contacts on any of these but Si and Ge, hole barriers, interface energies and the effect of changing the face are unchecked.", "properties": {"electron barrier": {"bar": "missed, with an error in a change of 0.42 eV, against a bar of 0.40 and 1.50 for predicting no change, once two partly finished cases are counted", "least_change_taken_as_resolved": "0.45 eV"}}, "failed": {"a barrier's change between two contacts on one III–V crystal": "an error in a change of 0.22 eV, against a bar of 0.40 and 0.17 for predicting no change", "a barrier's change between two nitrides or other such compounds on Si or Ge": "an error in a change of 0.36 eV, against a bar of 0.40 and 0.26 for predicting no change"}}, "notes": ["arsenic's chemical potential is against its layers as r²SCAN relaxed them, which lie much further apart than in grey arsenic", "every interface is clean and at 0 K; the search lets the outer 3 to 4 Å of each crystal mix, which for a reactive metal can take up most or all of the contact, as that may be only 11 Å thick", "the search is short and can miss the lowest arrangement, and the barriers have no image lowering or band bending", "the k-mesh is shifted to leave out the zone's centre, so states at a band's very edge aren't sampled; a negative barrier means that the Fermi level lies in the band, and its size is rough", "VASP supplied the band edges' small steps from the k-mesh to the true extrema, and the spin–orbit shift"], "caution": "Some of these results are doubtful; see the notes after them.", "electron_barrier_eV": 0.62, "hole_barrier_eV": 0.61, "hse06_band_gap_eV": 1.23, "interface_energy_J_per_m2": -0.62, "interface_energy_with_no_reservoir_J_per_m2": 0.49, "values_are": "means over the cells", "cells_without_a_result": 0, "barrier_standard_error_eV": 0.27, "barrier_standard_error_is": "from these cells' scatter", "chemical_potentials_against_the_elements_eV": {"Ga": -0.45, "As": -0.45, "Y": -0.92, "Si": -0.92}, "cells": [{"contact_face": "(110)", "contact_strains_percent": [4.4, -0.5], "area_angstrom2": 45.5, "formula": "As26Ga22Si12Y16", "electron_barrier_eV": 0.88, "hole_barrier_eV": 0.34, "interface_energy_J_per_m2": -0.71, "k_mesh": [4, 4, 1], "largest_force_eV_per_angstrom": 0.042, "relaxation_settled": true, "thickest_mixed_layer_angstrom": 0.0, "contact_atoms": 28, "contact_atoms_over_3.6_angstrom_from_the_semiconductors": 20, "structure_from_the_learned_potential": {"lattice_angstrom": [[4.01, 5.671, 0.0], [-4.01, 5.671, 0.0], [2.003, 1.931, 38.322]], "species": ["Si", "Si", "Si", "Si", "Y", "Y", "Y", "Y", "As", "As", "As", "As", "Ga", "Ga", "Ga", "Ga", "As", "As", "Ga", "As", "Ga", "As", "Ga", "As", "Ga", "As", "Ga", "As", "Ga", "As", "Ga", "As", "Ga", "As", "Ga", "As", "Ga", "As", "Ga", "As", "Ga", "As", "Ga", "As", "Ga", "As", "As", "As", "Ga", "Ga", "Ga", "Ga", "As", "As", "As", "As", "Y", "Y", "Y", "Y", "Si", "Si", "Si", "Si", "Y", "Y", "Y", "Y", "Si", "Si", "Si", "Si", "Y", "Y", "Y", "Y"], "cartesian_positions_angstrom": [[-0.006, 8.689, -15.55], [-0.006, 3.018, -15.55], [-2.009, 7.288, -14.845], [2.0, 7.288, -14.845], [-2.009, 4.501, -13.936], [2.001, 4.501, -13.936], [-0.01, 1.708, -12.491], [-0.01, 7.379, -12.49], [-0.005, 4.509, -12.033], [-0.005, 10.18, -12.033], [2.007, 7.142, -10.152], [-2.003, 7.142, -10.152], [0.004, 11.305, -9.884], [0.004, 5.634, -9.884], [2.007, 8.46, -8.083], [-2.003, 8.46, -8.083], [0.002, 4.201, -7.963], [0.002, 9.871, -7.963], [0.0, 0.0, -6.015], [-2.005, 7.088, -6.015], [0.0, 5.671, -6.015], [2.005, 7.088, -6.015], [2.005, 2.835, -4.01], [0.0, 9.924, -4.01], [-2.005, 2.835, -4.01], [0.0, 4.253, -4.01], [-4.01, 5.671, -2.005], [-2.005, 7.088, -2.005], [0.0, 5.671, -2.005], [2.005, 7.088, -2.005], [2.005, 2.835, 0.0], [0.0, 9.924, 0.0], [-2.005, 2.835, 0.0], [0.0, 4.253, 0.0], [0.0, 0.0, 2.005], [-2.005, 7.088, 2.005], [0.0, 5.671, 2.005], [2.005, 7.088, 2.005], [-2.005, 8.506, 4.01], [0.0, 9.924, 4.01], [-2.005, 2.835, 4.01], [0.0, 4.253, 4.01], [0.0, 0.0, 6.015], [-2.005, 7.088, 6.015], [0.0, 5.671, 6.015], [2.005, 7.088, 6.015], [-0.002, 9.867, 7.96], [-0.002, 4.196, 7.96], [-2.006, 8.455, 8.085], [2.003, 8.455, 8.085], [-0.002, 5.628, 9.884], [-0.002, 11.299, 9.884], [2.002, 7.136, 10.156], [-2.007, 7.136, 10.156], [-0.009, 10.178, 12.039], [-0.009, 4.507, 12.04], [-0.013, 7.38, 12.495], [-0.013, 1.709, 12.496], [-2.012, 4.644, 13.95], [1.998, 4.644, 13.95], [1.997, 7.513, 14.849], [-2.012, 7.513, 14.849], [-0.008, 0.452, 15.574], [-0.008, 6.122, 15.574], [-0.008, 3.303, 16.671], [-0.008, 8.974, 16.671], [1.996, 6.222, 17.764], [-2.013, 6.222, 17.764], [1.996, 3.431, 18.87], [-2.013, 3.431, 18.87], [-0.007, 7.642, 19.461], [-0.007, 1.971, 19.461], [-0.008, 4.849, 20.573], [-0.008, 10.519, 20.573], [1.997, 7.769, 21.659], [-2.012, 7.769, 21.659]]}, "structure_relaxed_in_r2scan": {"lattice_angstrom": [[4.01, 5.671, 0.0], [-4.01, 5.671, 0.0], [2.002, 1.986, 38.299]], "species": ["Si", "Si", "Si", "Si", "Y", "Y", "Y", "Y", "As", "As", "As", "As", "Ga", "Ga", "Ga", "Ga", "As", "As", "Ga", "As", "Ga", "As", "Ga", "As", "Ga", "As", "Ga", "As", "Ga", "As", "Ga", "As", "Ga", "As", "Ga", "As", "Ga", "As", "Ga", "As", "Ga", "As", "Ga", "As", "Ga", "As", "As", "As", "Ga", "Ga", "Ga", "Ga", "As", "As", "As", "As", "Y", "Y", "Y", "Y", "Si", "Si", "Si", "Si", "Y", "Y", "Y", "Y", "Si", "Si", "Si", "Si", "Y", "Y", "Y", "Y"], "cartesian_positions_angstrom": [[-0.003, 8.69, -15.533], [-0.003, 3.02, -15.533], [-2.007, 7.287, -14.854], [2.002, 7.287, -14.854], [-2.007, 4.502, -13.945], [2.002, 4.502, -13.945], [-0.002, 1.723, -12.501], [-0.002, 7.393, -12.501], [-0.001, 4.508, -12.012], [-0.001, 10.178, -12.012], [2.003, 7.136, -10.141], [-2.007, 7.136, -10.141], [-0.002, 11.314, -9.866], [-0.002, 5.643, -9.866], [2.004, 8.46, -8.074], [-2.005, 8.46, -8.074], [-0.001, 4.202, -7.953], [-0.001, 9.872, -7.953], [0.0, 0.0, -6.015], [-2.005, 7.088, -6.015], [0.0, 5.671, -6.015], [2.005, 7.088, -6.015], [2.005, 2.835, -4.01], [0.0, 9.924, -4.01], [-2.005, 2.835, -4.01], [0.0, 4.253, -4.01], [-4.01, 5.671, -2.005], [-2.005, 7.088, -2.005], [0.0, 5.671, -2.005], [2.005, 7.088, -2.005], [2.005, 2.835, 0.0], [0.0, 9.924, 0.0], [-2.005, 2.835, 0.0], [0.0, 4.253, 0.0], [0.0, 0.0, 2.005], [-2.005, 7.088, 2.005], [0.0, 5.671, 2.005], [2.005, 7.088, 2.005], [-2.005, 8.506, 4.01], [0.0, 9.924, 4.01], [-2.005, 2.835, 4.01], [0.0, 4.253, 4.01], [0.0, 0.0, 6.015], [-2.005, 7.088, 6.015], [0.0, 5.671, 6.015], [2.005, 7.088, 6.015], [-0.002, 9.87, 7.952], [-0.002, 4.2, 7.952], [-2.006, 8.457, 8.077], [2.003, 8.457, 8.077], [-0.004, 5.637, 9.87], [-0.004, 11.308, 9.87], [2.001, 7.136, 10.142], [-2.008, 7.136, 10.142], [-0.003, 10.158, 12.011], [-0.003, 4.487, 12.011], [-0.004, 7.352, 12.503], [-0.004, 1.682, 12.503], [-2.009, 4.624, 13.956], [2.0, 4.624, 13.956], [2.0, 7.497, 14.857], [-2.01, 7.497, 14.857], [-0.005, 0.422, 15.549], [-0.005, 6.092, 15.549], [-0.005, 3.289, 16.644], [-0.005, 8.96, 16.644], [2.0, 6.244, 17.744], [-2.01, 6.244, 17.744], [2.0, 3.451, 18.855], [-2.01, 3.451, 18.855], [-0.006, 7.647, 19.458], [-0.006, 1.977, 19.458], [-0.005, 4.855, 20.568], [-0.005, 10.526, 20.568], [1.999, 7.807, 21.662], [-2.01, 7.807, 21.662]]}}, {"contact_face": "(010)", "contact_strains_percent": [-1.5, -6.5], "area_angstrom2": 90.9, "formula": "As53Ga48Si24Y37", "electron_barrier_eV": 0.35, "hole_barrier_eV": 0.88, "interface_energy_J_per_m2": -0.53, "rough_electron_barriers_at_the_semiconductors_upper_and_lower_faces_from_the_field_in_its_middle_eV": [0.48, 0.22], "k_mesh": [4, 2, 1], "largest_force_eV_per_angstrom": 0.101, "relaxation_settled": true, "thickest_mixed_layer_angstrom": 3.1, "contact_atoms": 61, "contact_atoms_over_3.6_angstrom_from_the_semiconductors": 39, "structure_from_the_learned_potential": {"lattice_angstrom": [[8.019, 0.0, 0.0], [0.0, 11.341, 0.0], [-2.133, 0.079, 40.256]], "species": ["Si", "Si", "Si", "Si", "Si", "Si", "Y", "Y", "Y", "Y", "Y", "Y", "Y", "As", "Y", "Y", "As", "Y", "As", "As", "Y", "Y", "Ga", "Ga", "Ga", "Ga", "As", "As", "As", "As", "Y", "Ga", "Ga", "As", "Ga", "Ga", "As", "Ga", "Ga", "As", "As", "Ga", "As", "Ga", "As", "Ga", "As", "Ga", "As", "Ga", "As", "Ga", "As", "Ga", "As", "Ga", "As", "Ga", "As", "Ga", "As", "Ga", "As", "Ga", "As", "Ga", "As", "Ga", "As", "Ga", "As", "Ga", "As", "Ga", "As", "Ga", "As", "Ga", "As", "Ga", "As", "Ga", "As", "Ga", "As", "Ga", "As", "Ga", "As", "Ga", "As", "Ga", "As", "Ga", "As", "Ga", "As", "As", "As", "As", "Ga", "As", "Ga", "Ga", "Ga", "Ga", "Ga", "Ga", "As", "Ga", "As", "As", "As", "Ga", "Ga", "Y", "Y", "As", "Y", "As", "Y", "Y", "As", "As", "As", "Y", "Y", "Y", "Y", "Y", "Y", "Y", "Si", "Si", "Si", "Si", "Si", "Si", "Si", "Si", "Si", "Si", "Si", "Si", "Y", "Y", "Y", "Y", "Y", "Y", "Y", "Y", "Y", "Y", "Y", "Y", "Si", "Si", "Si", "Si", "Si", "Si"], "cartesian_positions_angstrom": [[6.125, 10.651, -16.782], [2.12, 10.649, -16.766], [6.142, 3.062, -16.525], [2.104, 3.06, -16.51], [6.116, 6.889, -16.494], [2.127, 6.894, -16.488], [0.11, 8.808, -15.99], [4.13, 1.139, -15.953], [4.126, 4.983, -15.791], [4.129, 8.854, -15.796], [0.109, 4.958, -15.725], [0.108, 1.102, -15.753], [2.1, 6.995, -13.337], [0.075, 8.987, -13.336], [2.136, 2.97, -13.317], [6.126, 6.945, -13.281], [4.131, 1.057, -13.258], [6.151, 3.022, -13.221], [4.057, 5.046, -12.957], [0.182, 4.993, -12.673], [6.155, 10.793, -12.424], [2.051, 10.792, -12.448], [4.114, 8.831, -11.624], [0.096, 8.817, -10.877], [4.533, 3.609, -10.761], [6.657, 5.018, -10.466], [2.206, 7.669, -10.326], [2.034, 1.498, -10.28], [6.06, 7.579, -10.298], [6.05, 1.401, -10.242], [1.92, 4.784, -10.253], [4.058, 11.193, -10.12], [0.084, 11.292, -9.98], [3.979, 4.302, -8.175], [5.988, 2.754, -8.065], [2.023, 2.728, -8.014], [7.976, 4.286, -8.171], [2.083, 8.571, -7.976], [6.027, 8.563, -7.978], [4.05, 9.99, -7.984], [0.044, 9.941, -7.938], [0.0, 0.0, -6.015], [6.015, 7.088, -6.015], [0.0, 5.671, -6.015], [6.015, 1.418, -6.015], [4.01, 0.0, -6.015], [2.005, 7.088, -6.015], [4.01, 5.671, -6.015], [2.005, 1.418, -6.015], [2.005, 2.835, -4.01], [0.0, 9.924, -4.01], [2.005, 8.506, -4.01], [0.0, 4.253, -4.01], [6.015, 2.835, -4.01], [4.01, 9.924, -4.01], [6.015, 8.506, -4.01], [4.01, 4.253, -4.01], [4.01, 5.671, -2.005], [2.005, 1.418, -2.005], [4.01, 11.341, -2.005], [2.005, 7.088, -2.005], [8.019, 5.671, -2.005], [6.015, 1.418, -2.005], [8.019, 11.341, -2.005], [6.015, 7.088, -2.005], [6.015, 8.506, 0.0], [4.01, 4.253, 0.0], [6.015, 2.835, 0.0], [4.01, 9.924, 0.0], [2.005, 8.506, 0.0], [0.0, 4.253, 0.0], [2.005, 2.835, 0.0], [0.0, 9.924, 0.0], [0.0, 0.0, 2.005], [6.015, 7.088, 2.005], [0.0, 5.671, 2.005], [6.015, 1.418, 2.005], [4.01, 0.0, 2.005], [2.005, 7.088, 2.005], [4.01, 5.671, 2.005], [2.005, 1.418, 2.005], [2.005, 2.835, 4.01], [0.0, 9.924, 4.01], [2.005, 8.506, 4.01], [0.0, 4.253, 4.01], [6.015, 2.835, 4.01], [4.01, 9.924, 4.01], [6.015, 8.506, 4.01], [4.01, 4.253, 4.01], [4.01, 5.671, 6.015], [2.005, 1.418, 6.015], [4.01, 0.0, 6.015], [2.005, 7.088, 6.015], [0.0, 5.671, 6.015], [6.015, 1.418, 6.015], [0.0, 0.0, 6.015], [6.015, 7.088, 6.015], [4.005, 4.255, 7.936], [8.028, 4.264, 7.998], [4.011, 9.903, 8.111], [2.006, 2.876, 7.928], [8.008, 9.97, 8.143], [6.033, 2.873, 7.974], [1.962, 8.491, 8.049], [6.012, 8.461, 8.069], [3.764, 5.651, 9.921], [8.015, 5.529, 10.11], [4.156, 11.437, 10.078], [2.163, 1.557, 10.029], [0.014, 11.549, 10.14], [1.862, 7.171, 10.081], [5.91, 7.026, 10.13], [6.06, 1.684, 10.135], [2.774, 3.691, 11.246], [0.218, 3.588, 11.952], [5.82, 5.142, 12.309], [1.978, 8.659, 12.579], [8.056, 10.678, 12.624], [6.009, 8.728, 12.615], [3.986, 10.722, 12.637], [6.098, 1.311, 12.961], [1.967, 1.352, 13.24], [7.935, 6.814, 13.313], [4.116, 3.167, 13.304], [4.019, 6.989, 13.366], [2.069, 5.112, 13.73], [7.997, 10.688, 15.75], [4.01, 10.666, 15.746], [7.94, 3.204, 15.881], [7.955, 6.95, 16.048], [4.044, 3.186, 16.032], [4.051, 6.948, 16.086], [1.976, 1.263, 16.494], [6.01, 1.235, 16.627], [1.983, 5.06, 16.694], [6.007, 8.861, 16.785], [1.985, 8.83, 16.721], [6.009, 5.059, 16.925], [1.974, 3.148, 18.199], [6.015, 3.134, 18.321], [1.988, 6.939, 18.305], [6.007, 6.958, 18.402], [1.99, 10.755, 18.119], [6.006, 10.749, 18.213], [8.027, 5.036, 19.109], [3.977, 5.034, 19.114], [8.025, 8.866, 19.035], [3.98, 8.867, 19.032], [8.024, 1.267, 18.977], [3.98, 1.268, 18.981], [1.99, 3.184, 21.339], [6.005, 3.185, 21.358], [1.991, 6.922, 21.371], [6.003, 6.927, 21.374], [1.99, 10.738, 21.246], [6.003, 10.731, 21.25], [8.0, 5.054, 22.205], [4.001, 5.053, 22.195], [8.026, 8.815, 22.063], [3.976, 8.815, 22.054], [7.991, 1.303, 22.057], [4.012, 1.304, 22.044]]}, "structure_relaxed_in_r2scan": {"lattice_angstrom": [[8.019, 0.0, 0.0], [0.0, 11.341, 0.0], [-2.105, 0.092, 40.327]], "species": ["Si", "Si", "Si", "Si", "Si", "Si", "Y", "Y", "Y", "Y", "Y", "Y", "Y", "As", "Y", "Y", "As", "Y", "As", "As", "Y", "Y", "Ga", "Ga", "Ga", "Ga", "As", "As", "As", "As", "Y", "Ga", "Ga", "As", "Ga", "Ga", "As", "Ga", "Ga", "As", "As", "Ga", "As", "Ga", "As", "Ga", "As", "Ga", "As", "Ga", "As", "Ga", "As", "Ga", "As", "Ga", "As", "Ga", "As", "Ga", "As", "Ga", "As", "Ga", "As", "Ga", "As", "Ga", "As", "Ga", "As", "Ga", "As", "Ga", "As", "Ga", "As", "Ga", "As", "Ga", "As", "Ga", "As", "Ga", "As", "Ga", "As", "Ga", "As", "Ga", "As", "Ga", "As", "Ga", "As", "Ga", "As", "As", "As", "As", "Ga", "As", "Ga", "Ga", "Ga", "Ga", "Ga", "Ga", "As", "Ga", "As", "As", "As", "Ga", "Ga", "Y", "Y", "As", "Y", "As", "Y", "Y", "As", "As", "As", "Y", "Y", "Y", "Y", "Y", "Y", "Y", "Si", "Si", "Si", "Si", "Si", "Si", "Si", "Si", "Si", "Si", "Si", "Si", "Y", "Y", "Y", "Y", "Y", "Y", "Y", "Y", "Y", "Y", "Y", "Y", "Si", "Si", "Si", "Si", "Si", "Si"], "cartesian_positions_angstrom": [[6.105, 10.711, -16.839], [2.1, 10.714, -16.836], [6.132, 3.101, -16.676], [2.073, 3.098, -16.651], [6.097, 6.944, -16.598], [2.106, 6.943, -16.603], [0.092, 8.862, -16.087], [4.107, 1.198, -16.042], [4.107, 5.009, -15.955], [4.1, 8.9, -15.928], [0.086, 5.001, -15.879], [0.089, 1.178, -15.865], [2.082, 7.058, -13.434], [0.082, 9.121, -13.416], [2.152, 3.09, -13.266], [6.133, 7.052, -13.446], [4.111, 1.135, -13.328], [6.141, 3.115, -13.147], [4.099, 5.167, -13.18], [0.147, 5.105, -12.88], [6.16, 10.913, -12.432], [2.023, 10.908, -12.426], [4.125, 8.879, -11.591], [0.036, 8.922, -10.944], [4.413, 3.926, -10.863], [6.716, 5.159, -10.586], [2.149, 7.768, -10.39], [1.975, 1.563, -10.284], [6.023, 7.635, -10.377], [6.065, 1.474, -10.227], [1.611, 4.921, -10.272], [4.046, 11.281, -10.122], [0.038, 11.336, -9.928], [3.942, 4.331, -8.174], [5.969, 2.815, -8.044], [2.014, 2.759, -7.985], [8.022, 4.207, -7.992], [2.079, 8.57, -7.99], [6.008, 8.547, -8.007], [4.043, 10.009, -8.006], [0.028, 9.924, -7.93], [0.0, 0.0, -6.015], [6.015, 7.088, -6.015], [0.0, 5.671, -6.015], [6.015, 1.418, -6.015], [4.01, 0.0, -6.015], [2.005, 7.088, -6.015], [4.01, 5.671, -6.015], [2.005, 1.418, -6.015], [2.005, 2.835, -4.01], [0.0, 9.924, -4.01], [2.005, 8.506, -4.01], [0.0, 4.253, -4.01], [6.015, 2.835, -4.01], [4.01, 9.924, -4.01], [6.015, 8.506, -4.01], [4.01, 4.253, -4.01], [4.01, 5.671, -2.005], [2.005, 1.418, -2.005], [4.01, 11.341, -2.005], [2.005, 7.088, -2.005], [8.019, 5.671, -2.005], [6.015, 1.418, -2.005], [8.019, 11.341, -2.005], [6.015, 7.088, -2.005], [6.015, 8.506, 0.0], [4.01, 4.253, 0.0], [6.015, 2.835, 0.0], [4.01, 9.924, 0.0], [2.005, 8.506, 0.0], [0.0, 4.253, 0.0], [2.005, 2.835, 0.0], [0.0, 9.924, 0.0], [0.0, 0.0, 2.005], [6.015, 7.088, 2.005], [0.0, 5.671, 2.005], [6.015, 1.418, 2.005], [4.01, 0.0, 2.005], [2.005, 7.088, 2.005], [4.01, 5.671, 2.005], [2.005, 1.418, 2.005], [2.005, 2.835, 4.01], [0.0, 9.924, 4.01], [2.005, 8.506, 4.01], [0.0, 4.253, 4.01], [6.015, 2.835, 4.01], [4.01, 9.924, 4.01], [6.015, 8.506, 4.01], [4.01, 4.253, 4.01], [4.01, 5.671, 6.015], [2.005, 1.418, 6.015], [4.01, 0.0, 6.015], [2.005, 7.088, 6.015], [0.0, 5.671, 6.015], [6.015, 1.418, 6.015], [0.0, 0.0, 6.015], [6.015, 7.088, 6.015], [4.023, 4.264, 7.952], [8.04, 4.28, 8.037], [4.0, 9.847, 8.05], [2.017, 2.879, 7.936], [8.001, 9.953, 8.125], [6.049, 2.873, 7.984], [1.946, 8.477, 8.045], [6.018, 8.431, 8.081], [3.761, 5.626, 9.988], [8.038, 5.513, 10.211], [4.156, 11.396, 9.968], [2.178, 1.503, 9.985], [0.031, 11.564, 10.109], [1.876, 7.183, 10.091], [5.917, 6.979, 10.15], [6.029, 1.594, 10.067], [2.71, 3.629, 11.213], [0.166, 3.461, 12.022], [5.968, 5.295, 12.603], [2.019, 8.813, 12.489], [8.07, 10.813, 12.665], [6.01, 8.844, 12.459], [4.031, 10.857, 12.61], [6.138, 1.468, 12.917], [2.004, 1.447, 13.236], [7.992, 7.105, 13.33], [4.135, 3.311, 13.274], [4.019, 7.137, 13.322], [2.026, 5.23, 13.572], [7.997, 10.72, 15.757], [4.026, 10.722, 15.759], [7.968, 3.278, 15.898], [7.967, 7.036, 16.059], [4.037, 3.253, 16.006], [4.048, 7.03, 16.062], [1.986, 1.313, 16.489], [6.025, 1.313, 16.627], [1.988, 5.142, 16.689], [6.003, 8.915, 16.794], [2.003, 8.894, 16.718], [6.013, 5.128, 16.849], [1.985, 3.213, 18.217], [6.021, 3.209, 18.306], [1.996, 7.015, 18.307], [6.008, 7.02, 18.377], [1.999, 10.814, 18.11], [6.009, 10.806, 18.207], [8.026, 5.106, 19.066], [3.988, 5.104, 19.067], [8.03, 8.938, 19.009], [3.986, 8.936, 19.015], [8.029, 1.32, 18.929], [3.988, 1.319, 18.937], [1.995, 3.235, 21.306], [6.01, 3.225, 21.321], [1.996, 7.0, 21.359], [6.009, 7.0, 21.359], [1.996, 10.798, 21.239], [6.01, 10.797, 21.249], [7.997, 5.111, 22.114], [4.014, 5.116, 22.1], [8.035, 8.89, 22.041], [3.98, 8.888, 22.042], [8.0, 1.352, 22.02], [4.018, 1.349, 22.019]]}}], "notes_on_the_results": {"notes": ["in cells 1 and 2 the two interfaces together are rich in the semiconductor's anions, as the search could choose among a face's endings and add atoms; a real contact with fewer to draw on could have another barrier", "at electron barriers under 0.23 eV the Fermi level is inside r²SCAN's own conduction band, whose electrons may hold the barrier up", "in 1 of its 2 cells the two crystals have mixed, so the interface isn't abrupt: the barrier there is that of the mixed layer found, and not of the contact's own crystal and face, and the interface energy includes the heat of that reaction, as far as this thin cell and short search let it go", "the search could add or remove atoms at the chemical potentials given, as if from a reservoir, and the interface energy includes what that gained; had the two crystals been their only source, with pure elements left over, the same cells would give 0.49 J/m², or less if those elements reacted in turn", "the calculated gap is 0.2 to 0.4 eV narrower than the measured one"]}, "run_times": ["structure search with the learned potential PET-MAD, 6 runs (76 to 162 atoms): 394 to 764 s each on 16 vCPUs (AMD EPYC).", "r²SCAN relaxation in our DFT code, 2 runs (76 to 162 atoms): 45 to 451 s each on 16 vCPUs (AMD EPYC, Intel Xeon).", "r²SCAN single point in our DFT code (76 atoms): 291 s on 16 vCPUs (Intel Xeon).", "r²SCAN single point in our DFT code (162 atoms): 229 s on 60 vCPUs (Intel Xeon)."]}